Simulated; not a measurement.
{"formula": "CaYIO6", "space_group": "P-31c", "property": "orbital make-up of the electronic states", "method": {"name": "r²SCAN, with Löwdin's projections of the states", "program": "our DFT code", "known_error": "In our tests on 61 crystals, our DFT code and VASP agreed within 0.05 eV on a centre and 1 point on a share nine times in ten, but another choice of orbitals often changes a share by 10 to 60% of itself, and typically moves a centre by 0.1 eV, or by 0.3 for an early metal's d and 0.7 for a metal's p."}, "notes": ["Our DFT code projects the states on free atoms' orbitals, made orthogonal by Löwdin's method, and our own script averages over energy, so counts and shares are approximate.", "A shell's centre is the mean energy of the middle 80% of its filled states, over all its element's atoms, and its marks are the means around their 10% and 90% points. Its count includes its share of the bonds, so a formally empty shell has one too.", "What a shell has below the lowest energy that is counted, as in the 2s bands of N, O and F, is left out, so its count can be short.", "Energies are from the valence-band top, and states are counted down to −12 eV. A shell may have gaps between its marks, so its centre is a mean and needn't be a level. Weight in a distant band can pull a mark far out, and the centre too.", "The shares of the highest filled and the lowest empty state are means over any states that are degenerate with them. Those within 0.3 eV can differ, since a flatter band nearby can outweigh that state.", "The empty d shell of Ca is projected on for the shares, and not for the counts.", "The d shells of Ca and Y are wide enough to take in part of the neighbours' states, so their weight in the filled states can be too high.", "These states are calculated without spin–orbit coupling, which would split I 5p.", "The remaining notes are on the crystal's structure and ground state.", "The gap in r²SCAN is typically 20 to 30% too narrow, by our tests."], "caution": "Some of these results are doubtful; see the notes after them.", "values": {"filled_shells": {"Y 4d": {"electrons_per_atom": 1.1, "centre_eV": -2.53, "lower_mark_eV": -5.7, "upper_mark_eV": -0.7}, "I 5p": {"electrons_per_atom": 1.4, "centre_eV": -5.73, "lower_mark_eV": -5.8, "upper_mark_eV": -5.5}, "O 2p": {"electrons_per_atom": 5.0, "centre_eV": -1.94, "lower_mark_eV": -5.1, "upper_mark_eV": -0.3}}, "shares_within_0.3_eV_of_the_valence_band_top_percent": {"O 2p": 96, "Y 4d": 1, "Ca 3d": 1, "the rest": 1}, "shares_within_0.3_eV_of_the_conduction_band_bottom_percent": {"O 2p": 42, "Y 4d": 7, "the rest": 50}, "shares_of_the_highest_filled_state_percent": {"O 2p": 97, "Ca 3d": 1, "Y 4d": 1, "the rest": 1}, "shares_of_the_lowest_empty_state_percent": {"O 2p": 37, "Y 4d": 6, "the rest": 57}}, "structure": {"cell": {"a": 5.562, "c": 9.432}, "sites": [["Ca", "2b", 0, 0, 0], ["Y", "2c", "1/3", "2/3", 0.25], ["I", "2d", "2/3", "1/3", 0.25], ["O", "12i", 0.0512, 0.3887, 0.6377]], "relaxed_in": "r²SCAN", "starting_structure": "a calculated one from the Alexandria database"}, "ground_state": {"method": "r²SCAN", "program": "our DFT code", "energy_above_hull_meV_per_atom": 41, "magnetic_order": "none"}, "notes_on_the_results": {"notes": ["The rest of the states lies in shells that aren't named, such as most elements' outer s, or in no orbital, as between the atoms. At the conduction-band bottom it is so large that the named shells are a poor description. Most metals' empty p shells aren't projected on, so their neighbours' counts and shares take in part of that weight."]}, "run_times": {"this_property": ["Our DFT code, r²SCAN single point with density of states, 2 runs (18 atoms, 75 k-points, 864-point k-mesh for the density of states): 11 to 24 s each on 16 vCPUs.", "Of these, the runs added for the analysis of the shells (methods run: r²SCAN) used 2.9 vCPU-minutes.", "Of these, the runs added for the analysis of the band edges (methods run: r²SCAN) used 6.4 vCPU-minutes.", "A calculation may also rest on runs that weren't added for it."]}}